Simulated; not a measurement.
{"formula": "Co2VGa", "space_group": "Fm-3m", "property": "shifts of the vibrations at Γ with pressure", "method": {"name": "harmonic modes at Γ, from force constants by displacements in r²SCAN, in cells with 2% less and more volume, with the shape and atoms relaxed, in the same magnetic order", "program": "The DFT code, with our own scripts for the modes and their slopes", "known_error": "In our only test on a metal, Sb, the slope was nearly twice the measured one, while in 14 insulators without moments, half of 62 measured slopes, all under 10 cm⁻¹ per GPa, were met within 0.4."}, "notes": ["A Grüneisen parameter is −d ln ν/d ln V, and a slope is that times the frequency over the bulk modulus, both at zero pressure and 0 K.", "In our tests on 20 non-magnetic metals in r²SCAN, 1.5 times the k-points along each axis changed the highest line's Grüneisen parameter by 3% or less in 18, and by 10 and 14% in the other two.", "In our tests, two codes' Grüneisen parameters differed by up to 0.15 for lines above 170 cm⁻¹, and mostly by up to 0.4 for those from 90 to 150, and none under 90 was compared.", "The k-points can move a metal's low modes far: in our tests a denser mesh raised one by half in one metal, and made a large imaginary one real in another.", "The remaining notes are on the crystal's structure and ground state.", "r²SCAN can give a metal moments that are too large, or that the real one lacks, and can choose the wrong order."], "caution": "Some of these results are doubtful; see the notes after them.", "structure": {"cell": {"a": 5.718}, "sites": [["Co", "8c", 0.25, 0.25, 0.25], ["V", "4a", 0, 0, 0], ["Ga", "4b", 0.5, 0.5, 0.5]], "relaxed_in": "r²SCAN", "starting_structure": "a measured one from the Crystallography Open Database"}, "values": {"highest_mode_slope_cm-1_per_GPa": 2.2, "highest_mode_gruneisen_parameter": 1.85, "least_gruneisen_parameter_of_modes_from_50_cm-1": 1.8, "modes": [{"frequency_cm-1": 226, "symmetry": "T1u", "allowed_in": "infrared", "gruneisen_parameter": 2.29, "slope_cm-1_per_GPa": 2.5, "kinetic_energy_and_motion": "V 79%"}, {"frequency_cm-1": 242, "symmetry": "T2g", "allowed_in": "Raman", "gruneisen_parameter": 1.8, "slope_cm-1_per_GPa": 2.1, "kinetic_energy_and_motion": "Co 100%"}, {"frequency_cm-1": 246, "symmetry": "T1u", "allowed_in": "infrared", "gruneisen_parameter": 1.85, "slope_cm-1_per_GPa": 2.2, "kinetic_energy_and_motion": "Ga 63%, Co 37%"}], "bulk_modulus_GPa": 211}, "ground_state": {"method": "r²SCAN", "program": "dft", "energy_above_hull_meV_per_atom": 0, "magnetic_order": "ferromagnetic"}, "notes_on_the_results": {"notes": ["If it's really a metal, free electrons largely hide the infrared lines.", "A separate calculation of its harmonic spectrum, by frozen waves, found no imaginary mode at its own wavevectors."]}, "run_times": {"this_property": ["r²SCAN relaxation in a fixed cell, 3 runs (4 atoms, 17×17×17 k-mesh, spin-polarised, 1 step): 6 to 10 s each on 16 vCPUs (AMD EPYC), summing to 24 s.", "r²SCAN finite-difference Γ-point phonons with their ground state, 3 runs (4 atoms, 16×16×16 k-mesh, spin-polarised): 67 to 86 s each on 16 vCPUs (AMD EPYC), summing to 3.7 min.", "Together these used 66 vCPU-minutes."]}}